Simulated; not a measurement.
{"formula": "Cs2PbBr3Cl", "space_group": "Immm", "property": "orbital make-up of the electronic states", "method": {"name": "r²SCAN+rVV10, with Löwdin's projections of the states", "program": "our DFT code", "known_error": "In our tests on 61 crystals, our DFT code and VASP agreed within 0.05 eV on a centre and 1 point on a share nine times in ten, but another choice of orbitals often changes a share by 10 to 60% of itself, and typically moves a centre by 0.1 eV, or by 0.3 for an early metal's d and 0.7 for a metal's p."}, "notes": ["Our DFT code projects the states on free atoms' orbitals, made orthogonal by Löwdin's method, and our own script averages over energy, so counts and shares are approximate.", "A shell's centre is the mean energy of the middle 80% of its filled states, over all its element's atoms, and its marks are the means around their 10% and 90% points. Its count includes its share of the bonds, so a formally empty shell has one too.", "Energies are from the valence-band top, and states are counted down to −17 eV. A shell may have gaps between its marks, so its centre is a mean and needn't be a level. Weight in a distant band can pull a mark far out, and the centre too.", "The shares of the highest filled and the lowest empty state are means over any states that are degenerate with them. Those within 0.3 eV can differ, since a flatter band nearby can outweigh that state.", "The rest of the states lies in shells that aren't named, such as most elements' outer s, or in no orbital, as between the atoms. Most metals' empty p shells aren't projected on, so their neighbours' counts and shares take in part of that weight.", "The empty d shell of Cs isn't projected on, so the other atoms' shares take in part of that weight.", "These states are calculated without spin–orbit coupling, which would split Br 4p, Cs 5p and Pb 6p.", "The remaining notes are on the crystal's structure and ground state.", "Without spin–orbit coupling, the gap in r²SCAN+rVV10 of a halide of Tl or Pb is typically about 10% too narrow.", "With spin–orbit coupling a gap in r²SCAN+rVV10 is usually too narrow, so it needn't be nearer the real one than the gap without."], "values": {"filled_shells": {"Cs 5p": {"electrons_per_atom": 6.0, "centre_eV": -7.84, "lower_mark_eV": -7.9, "upper_mark_eV": -7.8}, "Pb 6s": {"electrons_per_atom": 1.9, "centre_eV": -6.7, "lower_mark_eV": -9.1, "upper_mark_eV": -0.8}, "Pb 6p": {"electrons_per_atom": 1.4, "centre_eV": null, "lower_mark_eV": null, "upper_mark_eV": -2.2}, "Br 4p": {"electrons_per_atom": 5.6, "centre_eV": -1.95, "lower_mark_eV": -3.3, "upper_mark_eV": -1.3}, "Cl 3p": {"electrons_per_atom": 5.6, "centre_eV": -2.83, "lower_mark_eV": -4.4, "upper_mark_eV": -1.9}}, "shares_within_0.3_eV_of_the_valence_band_top_percent": {"Br 4p": 50, "Pb 6s": 28, "Cl 3p": 18, "Pb 6p": 3, "the rest": 2}, "shares_within_0.3_eV_of_the_conduction_band_bottom_percent": {"Pb 6p": 80, "Br 4p": 4, "Cl 3p": 1, "the rest": 15}, "shares_of_the_highest_filled_state_percent": {"Br 4p": 48, "Pb 6s": 30, "Cl 3p": 21, "the rest": 1}, "shares_of_the_lowest_empty_state_percent": {"Pb 6p": 81, "Br 4p": 3, "the rest": 16}}, "structure": {"cell": {"a": 5.609, "b": 5.822, "c": 18.017}, "sites": [["Cs", "4i", 0, 0, 0.362], ["Pb", "2a", 0, 0, 0], ["Br", "2d", 0.5, 0, 0.5], ["Br", "4i", 0, 0, 0.1663], ["Cl", "2b", 0, 0.5, 0.5]], "relaxed_in": "r²SCAN+rVV10", "starting_structure": "a calculated one from the Alexandria database"}, "ground_state": {"method": "r²SCAN+rVV10", "program": "our DFT code", "energy_above_hull_meV_per_atom": 27, "magnetic_order": "none"}, "notes_on_the_results": {"notes": ["Part of Pb 6p lies far down, among the s bands, which pull its lower mark down to −14.8 eV, and can pull its centre too, which comes out at −5.06 eV, so neither is given as a value.", "The highest energy at which Cs 5p holds most of the states is −7.69 eV, with no empty range between that and the next filled states."]}, "run_times": {"this_property": ["Our DFT code, r²SCAN+rVV10 single point with density of states (7 atoms, 5×5×5 k-mesh, 11×11×11 k-mesh for the density of states): 24 s on 16 vCPUs (Intel Xeon)."]}}